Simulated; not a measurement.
{"step": "cyclo[C(CH2CH3)CH2CH2CH2CH2]* → cyclo[C(CH2CH3)CH2CH2CH2CH]* + H*", "face": "NiSi(111)", "about": "Part of a network of reactions for the thermal atomic layer deposition of NiSi on itself. The slab was cut from the crystal at rev-vdW-DF2's lattice (a = 5.156, b = 3.364, c = 5.600 Å), and is 8.2 Å thick, with its lowest 57% of atoms held and Ni and Si outermost. In rev-vdW-DF2 it had the lowest surface energy, by only 1 to 3%, of 39 endings of 9 low-index faces that aren't polar, each in its smallest cell, at chemical potentials midway between those of the film's equilibria with its two neighbouring solids. In rev-vdW-DF2's tests of this slab with Cl, CO and an adatom, a finer k-mesh than the energies' moved an energy of adsorption by up to 0.01 eV (0.8%), a wider cell (where the site was the same) by 0.009 eV (0.7%), and more held layers by 0.03 eV (2.3%), where the percentages are of those energies' mean size.", "method": "Plane-wave PAW DFT in our DFT code. rev-vdW-DF2 made the structures and vibrations, from starts that learned potentials proposed, and r²SCAN+rVV10, optB88-vdW and RPBE are single points on those structures. optB88-vdW is close kin to rev-vdW-DF2, so their agreement shows little, and RPBE has no dispersion, so it binds large fragments too weakly. A star marks what is adsorbed. Each fragment is alone in its cell on a clean face, where a film that grows is crowded and rough. Energies are electronic, with no zero-point energy unless they say so. The slab is Ni42Si48, with its lowest 51 atoms held, in a cell of 1.16 nm² by 27.5 Å, with a dipole correction. Its k-mesh is 2×2 shifted for structures and 3×3 shifted for energies, which are extrapolated from a Gaussian smearing of 0.2 eV. Each energy had a search for lower electronic states. rev-vdW-DF2's also tested for a magnet, and the other methods have spin only where it found one. Wavenumbers are with the slab held still, so by the reduced mass the stretch of a bond to one of its atoms is too low, by up to about half where that atom is much the lighter. Reactants and products are each at their lowest found, and apart, from runs that aren't among those timed here. Atoms count as bonded within 1.22 times the sum of their covalent radii plus 0.1 Å, and hollows of different stacking aren't told apart.", "search": "The learned potential PET-MAD began 18 scans and 40 guesses with the bonds half made, and refined the lowest, which it also tried at 24 other places. Another learned potential climbed from 32 copies of the lowest tops. DFT tried 2 of the lowest paths, and a lower one may exist. Moves between sites and conformers are taken to be faster than the step. One calculator jumped between all these structures, which is the likely cause of any warning on its trajectory's energy.", "known_errors": ["Against 15 barriers of small molecules on Ru, Rh, Ir and NiAl, derived from measurements (three are those of functionals that match molecular beams, one of them RPBE), the mean absolute error was 0.41 eV (46% of the mean size) in rev-vdW-DF2, 0.50 (55%) in r²SCAN+rVV10, 0.35 (39%) in optB88-vdW and 0.16 (18%) in RPBE. On average rev-vdW-DF2 put the 7 from the gas 0.56 eV (77%) too low, the 5 splittings on the surface 0.29 eV (31%) too low and the 3 recombinations 0.28 eV (22%) too high. In rev-vdW-DF2, 29 differences between them of over 0.2 eV (0.87 on average) were 58% off, and 86% had the right sign. So rev-vdW-DF2 missed our pass mark (0.2 eV and 25%, with differences under 50% off and 85% right in sign). RPBE met it. Trends between faces are barely tested. No measured case had a halogen, a precursor or a large ligand, or was on Mo or a silicide.", "A random 162 steps were searched again on PET-MAD alone, about three times as hard and from another seed. In rev-vdW-DF2 its top was over 0.1 eV lower (about 14% of a typical barrier) in 24, and that much higher in 11. Only 10 of the lower ones were converged saddles that lead to the products, and those were at most 0.5 eV lower.", "As a test of the program alone, VASP made r²SCAN+rVV10 single points on the same structures for 1099 steps of smaller fragments without spin. Its barriers differed from our DFT code's by a mean 0.004 eV (0.6% of their mean size), and by at most 0.03."], "outcome": "The top is a saddle that was converged on DFT's forces, with a negative curvature along its mode. DFT relaxations from its two sides gave the structures before and after it. Those could stop at 0.05 eV/Å, so either may be a shelf and no true minimum.", "top_above_the_reactants_eV": {"rev-vdW-DF2": 1.28, "r²SCAN+rVV10": 1.28, "optB88-vdW": 1.38, "RPBE": 1.46, "range": "0.18 eV, 13% of their mean size (0.10 eV without RPBE)"}, "reaction_energy_eV": {"rev-vdW-DF2": -0.37, "r²SCAN+rVV10": -0.5, "optB88-vdW": -0.37, "RPBE": -0.22, "range": "0.28 eV, 77% of their mean size (0.13 eV without RPBE)", "signs": "agree"}, "rates": {"about": "By transition-state theory, at kT/h over the highest in free energy of the top and the two sides, with no tunnelling, diffusion or count of equivalent paths. Where two fragments meet, a constant is per site, and is to be multiplied by both coverages. The adsorbate's atoms vibrate harmonically on a rigid slab, with imaginary modes and those under 50 cm⁻¹ raised to that, which understates the entropy of what is loosely bound.", "°C": [200, 300, 400], "forward": {"rev-vdW-DF2_zero_point_change_to_the_top_eV": -0.16, "rev-vdW-DF2_prefactor_over_the_top_at_300_°C_per_s": "2.8e+12", "log10_rate_constant_per_s": {"rev-vdW-DF2": [0.4, 2.6, 4.1], "r²SCAN+rVV10": [0.4, 2.6, 4.1], "optB88-vdW": [-0.6, 1.8, 3.4], "RPBE": [-1.4, 1.1, 2.8], "range": [1.8, 1.5, 1.3], "range_without_RPBE": [1.0, 0.8, 0.7]}}, "backward": {"rev-vdW-DF2_zero_point_change_to_the_top_eV": -0.05, "rev-vdW-DF2_prefactor_over_the_top_at_300_°C_per_s": "2.4e+13", "log10_rate_constant_per_s": {"rev-vdW-DF2": [-3.8, -0.7, 1.4], "r²SCAN+rVV10": [-5.1, -1.8, 0.5], "optB88-vdW": [-4.7, -1.5, 0.8], "RPBE": [-4.0, -0.9, 1.3], "range": [1.3, 1.1, 0.9], "range_without_RPBE": [1.3, 1.1, 0.9]}}}, "in_rev-vdW-DF2": {"apart": {"cyclo[C(CH2CH3)CH2CH2CH2CH2]*": "C to 1 Si", "cyclo[C(CH2CH3)CH2CH2CH2CH]*": "C to 1 Si (×2)", "H*": "H to 1 Si"}, "along_the_path": {"before": {"eV_against_the_top_on_the_structures_mesh": -1.22, "parting_C9–H10_Å": 1.12, "bonded": "C to 1 Si"}, "top": {"eV_against_the_top_on_the_structures_mesh": 0.0, "parting_C9–H10_Å": 1.75, "bonded": "C to 1 Si; C to 1 Ni; H to 1 Ni"}, "after": {"eV_against_the_top_on_the_structures_mesh": -0.49, "parting_C9–H10_Å": 2.75, "bonded": "C to 1 Si; C to 1 Ni; H to 1 Ni and 1 Si"}}, "at_the_top": {"bonds_to_the_slab_Å": {"C8–Si(s)": [1.94], "C9–Ni(s)": [2.2], "H10–Ni(s)": [1.5]}, "own_bonds_Å": {"C1–C5": 1.53, "C5–C8": 1.54, "C8–C9": 1.56, "C9–C12": 1.54, "C12–C15": 1.53, "C8–C18": 1.56, "C15–C18": 1.53}, "bader_charge_e": -0.75, "bader_charges_e": {"C1": 0.02, "C5": 0.05, "C8": -0.59, "C9": -0.14, "C12": 0.04, "C15": 0.04, "C18": 0.02}, "work_function_eV": {"clean": 4.92, "with_it": 4.26}, "d_band_centre_of_the_bonded_atoms_when_clean_eV": -2.02, "largest_move_of_a_slab_atom_Å": 0.2, "wavenumbers_cm-1": "985i 49 69 83 129 147 171 200 249 271 294 338 393 462 511 563 645 749 798 831 854 893 902 921 979 995 1002 1041 1050 1065 1106 1133 1150 1209 1222 1249 1271 1285 1291 1299 1356 1416 1425 1428 1433 1440 1442 1929 2873 2893 2901 2903 2915 2931 2953 2966 2987 2990 3011 3013", "structure_Å": "C1 0.00 0.00 2.85; H2 -1.01 0.02 3.28; H3 -0.05 0.51 1.87; H4 0.66 0.59 3.50; C5 0.50 -1.44 2.69; H6 0.57 -1.91 3.69; H7 -0.25 -2.03 2.14; C8 1.87 -1.56 2.02; C9 2.37 -3.04 2.02; H10 3.41 -3.98 0.98; H11 1.59 -3.76 2.31; C12 3.58 -3.07 2.97; H13 3.20 -3.21 4.00; H14 4.30 -3.89 2.78; C15 4.20 -1.68 2.84; H16 4.78 -1.61 1.90; H17 4.88 -1.43 3.66; C18 2.97 -0.76 2.78; H19 3.19 0.22 2.33; H20 2.61 -0.58 3.81; Si(s) 1.89 -1.20 0.11; Ni(s) 2.51 -3.51 -0.12"}}, "run_times": ["a search for a fragment's poses with the learned potential PET-MAD (110 atoms): 1,036 s on 16 vCPUs (AMD EPYC).", "a search for a step's saddles with the learned potential PET-MAD (110 atoms): 1,530 s on 16 vCPUs (AMD EPYC).", "rev-vdW-DF2 search for a saddle and its ends in our DFT code, with the learned potential PET-MAD choosing the steps (110 atoms): 937 s on 16 vCPUs (AMD EPYC).", "rev-vdW-DF2 relaxation of a slab in our DFT code (90 atoms): 40 s on 16 vCPUs (AMD EPYC).", "rev-vdW-DF2 single point on a slab in our DFT code, with a search for lower electronic states, 3 runs (90 to 110 atoms): 25 to 523 s each on 16 vCPUs (AMD EPYC).", "r²SCAN+rVV10 single point on a slab in our DFT code, with a search for lower electronic states, 2 runs (90 to 110 atoms): 171 to 255 s each on 16 vCPUs (AMD EPYC).", "optB88-vdW single point on a slab in our DFT code, with a search for lower electronic states, 2 runs (90 to 110 atoms): 38 to 85 s each on 16 vCPUs (AMD EPYC).", "RPBE single point on a slab in our DFT code, with a search for lower electronic states, 2 runs (90 to 110 atoms): 40 to 96 s each on 16 vCPUs (AMD EPYC).", "searches for saddles and their ends with a learned potential, and not DFT (110 atoms): 32 s on one shared H100.", "rev-vdW-DF2 force constants of an adsorbate by finite differences in our DFT code, 4 runs (110 atoms): 602 to 809 s each on 16 vCPUs (AMD EPYC)."]}